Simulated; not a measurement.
{"fragment": "Al(CH3CH(CH2)CH3)Cl", "formula": "AlC4H9Cl", "abbreviations": {"CH3CH(CH2)CH3": "isobutyl, C4H9"}, "face": "NiAl(100)", "about": "Part of a network of reactions for the thermal atomic layer deposition of NiAl on itself. The slab was cut from the crystal at rev-vdW-DF2's lattice (a = 2.881 Å), and is 8.6 Å thick, with its lowest 57% of atoms held and Al outermost. In rev-vdW-DF2 its surface energy is 26% above that of the lowest face that was tried, (110), at chemical potentials midway between those of the film's equilibria with its two neighbouring solids. In rev-vdW-DF2's tests of this slab with Cl, CO and an adatom, a finer k-mesh than the energies' moved an energy of adsorption by up to 0.02 eV (1.4%), a wider cell (where the site was the same) by 0.007 eV (0.4%), and more held layers by 0.03 eV (1.9%), where the percentages are of those energies' mean size.", "method": "Plane-wave PAW DFT. rev-vdW-DF2 made the structures and vibrations, from starts that learned potentials proposed, and r²SCAN+rVV10, optB88-vdW and RPBE are single points on those structures. optB88-vdW is close kin to rev-vdW-DF2, so their agreement shows little, and RPBE has no dispersion, so it binds large fragments too weakly. A star marks what is adsorbed. Each fragment is alone in its cell on a clean face, where a film that grows is crowded and rough. Energies are electronic, with no zero-point energy unless they say so. The slab is Al48Ni36, with its lowest 48 atoms held, in a cell of 1.00 nm² by 27.5 Å, with a dipole correction. Its k-mesh is 2×2 shifted for structures and 3×3 shifted for energies, which are extrapolated from a Gaussian smearing of 0.2 eV. Each energy had a search for lower electronic states. rev-vdW-DF2's also tested for a magnet, and the other methods have spin only where it found one. Free molecules and solids were relaxed in rev-vdW-DF2 too, in cells and meshes of their own, and each method has one cutoff for them and the slab. Atoms count as bonded within 1.22 times the sum of their covalent radii plus 0.1 Å, and hollows of different stacking aren't told apart. Wavenumbers are with the slab held still, so by the reduced mass the stretch of a bond to one of its atoms is too low, by up to about half where that atom is much the lighter.", "search": "The learned potential PET-MAD relaxed 112 starts, which were made by docking it at random sites. It then tried 96 changes to the lowest. Another learned potential relaxed 144 more starts. DFT relaxed 5 of the proposed structures.", "known_errors": ["Against 9 binding energies of H, O and small molecules on Ru, Rh and Ir, derived from measurements, the mean absolute error was 0.33 eV (29% of the mean size) in rev-vdW-DF2, 0.49 (43%) in r²SCAN+rVV10, 0.33 (29%) in optB88-vdW and 0.29 (25%) in RPBE. In rev-vdW-DF2, all of them were too strong. RPBE's error is mostly that of NH₃ and two alkanes, which it binds too weakly or not at all. In rev-vdW-DF2, 7 differences between them of over 0.2 eV (0.61 on average) were 25% off, and 100% had the right sign. So rev-vdW-DF2 missed our pass mark (0.2 eV and 25%, with differences under 50% off and 85% right in sign). Trends between faces are barely tested. No measured case had a halogen, a precursor or a large ligand, or was on Mo or a compound.", "In all 26 whole reactions that were checked against tabulated enthalpies (of metal halides, carbonyls and RuO₄), all four methods put the way from the gaseous precursor to the film too far uphill, by a mean 1.6 to 1.9 eV a molecule (47% to 57% of the mean size). Their spread doesn't show this error, and how it's shared among the steps is unknown.", "A random 75 early fragments were searched again, about three times as hard and from another seed. In rev-vdW-DF2 that found a state over 0.1 eV lower (3% of a mean formation energy) in 6 of them, by at most 0.8 eV. The larger ones among them had had about 50 to 65 starts on PET-MAD, where later ones have 112."], "first_starts_that_became_something_else_on_PET-MAD": {"AlCl* + CH3CH(CH2)CH3*": 5, "Al(CH3CH(CH2)CH3)* + Cl*": 1}, "formation_energy_eV": {"reaction": "Al(solid) + 4 CH4(g) + HCl(g) → Al(CH3CH(CH2)CH3)Cl* + 4 H2(g)", "rev-vdW-DF2": -0.25, "r²SCAN+rVV10": -0.01, "optB88-vdW": -0.51, "RPBE": 1.1, "range": "1.61 eV, 344% of their mean size (0.50 eV without RPBE)", "signs": "differ, but only by RPBE's"}, "in_rev-vdW-DF2": {"bonded": "Al to 2 Al; Cl to 1 Al", "bonds_to_the_slab_Å": {"Al1–Al(s)": [2.61, 2.67], "Cl15–Al(s)": [2.32]}, "own_bonds_Å": {"Al1–C2": 1.99, "C2–C5": 1.54, "C5–C7": 1.53, "C5–C11": 1.53, "Al1–Cl15": 2.42}, "bader_charge_e": "not given, as its basins were doubtful", "work_function_eV": {"clean": 4.22, "with_it": 4.18}, "largest_move_of_a_slab_atom_Å": 0.12, "structure_Å": "Al1 0.00 0.00 2.20; C2 0.39 0.14 4.15; H3 0.27 -0.87 4.58; H4 -0.44 0.74 4.58; C5 1.74 0.74 4.56; H6 1.76 0.82 5.66; C7 2.91 -0.16 4.15; H8 2.80 -1.18 4.56; H9 3.87 0.24 4.49; H10 2.96 -0.26 3.05; C11 1.92 2.15 4.00; H12 1.95 2.13 2.89; H13 2.86 2.61 4.34; H14 1.09 2.82 4.29; Cl15 -2.10 -1.21 2.32; Al(s) -0.73 1.34 0.08; Al(s) 1.58 -0.36 0.08; Al(s) -2.33 -1.09 0.02"}, "run_times": ["a search for a fragment's poses with the learned potential PET-MAD (99 atoms): 666 s on 16 vCPUs (AMD EPYC).", "relaxations with a learned potential, and not DFT (99 atoms): 12 s on one shared H100.", "rev-vdW-DF2 relaxation of a slab, 6 runs (84 to 99 atoms): 53 to 477 s each on 16 vCPUs (AMD EPYC, Intel Xeon).", "rev-vdW-DF2 single point on a slab, with a search for lower electronic states, 3 runs (84 to 99 atoms): 37 to 280 s each on 16 vCPUs (AMD EPYC, Intel Xeon).", "r²SCAN+rVV10 single point on a slab, with a search for lower electronic states, 2 runs (84 to 99 atoms): 130 to 238 s each on 16 vCPUs (AMD EPYC).", "optB88-vdW single point on a slab, with a search for lower electronic states, 2 runs (84 to 99 atoms): 73 to 83 s each on 16 vCPUs (Intel Xeon).", "RPBE single point on a slab, with a search for lower electronic states, 2 runs (84 to 99 atoms): 44 to 48 s each on 16 vCPUs (Intel Xeon).", "rev-vdW-DF2 force constants of an adsorbate by finite differences in the DFT code, 3 runs (99 atoms): 492 to 1,426 s each on 16 vCPUs (AMD EPYC, Intel Xeon)."]}